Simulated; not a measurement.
{"formula": "CuScSb2S5", "space_group": "Cmc2_1", "property": "point defect", "of": {"defect": "Cu vacancy"}, "method": {"name": "HSE06 supercell at one k-point, with the atoms held where r²SCAN+rVV10 left them after a search in PBEsol, and corrected for its size", "program": "VASP 6.6.1, with our DFT code for the band gap and the permittivities, and pydefect 0.10.1 for the correction"}, "notes": ["Charges from +1 to −1 were calculated, in a supercell of 54 atoms whose images lie 10.6 Å apart. There, at one mean-value k-point, away from Γ, VASP relaxed seven defect structures with PBEsol, and then, with r²SCAN+rVV10, the best at each charge that the defect held. A relaxation stops, often at its first step in the second functional, once it is predicted to gain under 4 meV more in the first or 8 meV in the second, and that gain is counted. One that runs out of steps may have up to 50 meV left. The size correction (after Kumagai and Oba) uses a static permittivity of 13 to 40 by axis.", "A shallow level's depth isn't the hybrid's own, since the model takes its mass and permittivity from the study in r²SCAN.", "The remaining notes are on the crystal's structure and ground state.", "r²SCAN+rVV10 puts Cu's and Ag's filled d levels too high, so such a compound's gap is typically 0.6 to 1.1 eV too narrow, and can close."], "caution": "Some of these results are doubtful; see the notes after them.", "structure": {"cell": {"a": 3.777, "b": 17.925, "c": 11.718}, "sites": [["Cu", "4a", 0, 0.0737, 0], ["Sc", "4a", 0, 0.2997, 0.4495], ["Sb", "4a", 0, 0.3491, 0.7845], ["Sb", "4a", 0, 0.4123, 0.1866], ["S", "4a", 0, 0.0058, 0.163], ["S", "4a", 0, 0.1524, 0.4346], ["S", "4a", 0, 0.189, 0.0922], ["S", "4a", 0, 0.2115, 0.795], ["S", "4a", 0, 0.4412, 0.395]], "relaxed_in": "r²SCAN+rVV10", "starting_structure": "a calculated one from the Alexandria database"}, "values": {"host_band_gap_eV": 1.58, "stable_charges": [0, -1], "transition_levels": [{"charges": "0/-1", "above_valence_band_eV": 0.03, "below_conduction_band_eV": 1.55, "kind": "shallow acceptor"}]}, "ground_state": {"method": "r²SCAN+rVV10", "program": "our DFT code", "energy_above_hull_meV_per_atom": 16, "magnetic_order": "none"}, "notes_on_the_results": {"notes": ["VASP then ran HSE06 on three of the defect's structures and on the perfect cell, with the atoms held. Those are the states that were stable in r²SCAN or might become so, and the hybrid hasn't tested any other charge. The valence-band top is the perfect cell's highest level, moved by r²SCAN's step from its k-point to the true top, and the gap of 1.6 eV is HSE06's by our DFT code. These values leave out spin–orbit coupling, which narrows the ground state's gap by 0.02 eV.", "As the Fermi level rises through the gap, the defect's charge goes from 0 to −1. (0/−1) is shallow: no deeper state of its hole was found, and a hydrogen-like model with a calculated band mass of 0.82 free-electron masses binds it by roughly 0.027 eV. No positive state was found to be stable in the gap (though the crossing (+1/−1) lies only 0.13 eV inside the valence band).", "Counting from the valence-band top, the study from r²SCAN+rVV10's energies, in the same gap, has (0/−1) shallow, about 0.027 eV from the valence-band top by a hydrogen-like model.", "At a charge of −1, its 4 nearest S (at first 2.27 to 2.33 Å away) move by up to 0.1 Å outwards and 0.1 Å inwards.", "In HSE06 some of the charge is in a band at a charge of 0, so that state is left out.", "These further numbers aren't settled. A state at a charge of 0 isn't counted, since some of the charge is in a band. If it is counted, then by HSE06's own states, at +1, 0 and −1, (0/−1) lies 0.11 eV inside the valence band. The energy of so spread a hole depends on the cell. At its one k-point, the perfect crystal's highest filled level lies 0.30 eV below the valence-band top, and the hole gains up to 0.11 eV by exchange with itself."], "on_the_method": {"known_error": "This sort of defect wasn't checked systematically, but donors' levels deeper than 0.1 eV were 0.3 eV from measured ones on average, and anion vacancies' 0.5 eV."}}, "run_times": {"this_property": ["Our DFT code, r²SCAN single point, 2 runs (18 atoms): 16 s (24 k-points) and 47 s (120 k-points) on 4 vCPUs (AMD EPYC).", "Our DFT code, r²SCAN single point with band energies, 2 runs (18 atoms, 81 k-points): 16 s (bands at 16 k-points) and 26 s (bands at 86 k-points) on 16 vCPUs (AMD EPYC).", "Our DFT code, HSE06 single point with band energies (18 atoms, 60 k-points, bands at 2 k-points): 2.4 min on 32 vCPUs (Intel Xeon).", "Our DFT code, r²SCAN single point with band energies (18 atoms, 81 k-points, bands at 4 k-points): 25 s on 4 vCPUs (Intel Xeon).", "Our DFT code, r²SCAN DFPT Γ-point phonons, permittivity and Born charges with their ground state (18 atoms, 81 k-points, further k-points of its own for the field's response): 2.3 min on 16 vCPUs (Intel Xeon).", "pydefect, finite-size charge corrections, 9 runs: 2 to 3 s each on 4 vCPUs (AMD EPYC), summing to 23 s.", "Its runs, timed or not, include those on the perfect crystal, and the semilocal search for the defect's structures."]}}